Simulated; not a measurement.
{"formula": "Mo2Fe3Co", "space_group": "P6_3/mmc", "property": "orbital make-up of the electronic states", "method": {"name": "r²SCAN, with Löwdin's projections of the states", "program": "our DFT code", "known_error": "In our tests on 61 crystals, our DFT code and VASP agreed within 0.05 eV on a centre and 1 point on a share nine times in ten, but another choice of orbitals often changes a share by 10 to 60% of itself, and typically moves a centre by 0.1 eV, or by 0.3 for an early metal's d and 0.7 for a metal's p."}, "notes": ["Our DFT code projects the states on free atoms' orbitals, made orthogonal by Löwdin's method, and our own script averages over energy, so counts and shares are approximate.", "A shell's centre is the mean energy of the middle 80% of its filled states, over all its element's atoms, and its marks are the means around their 10% and 90% points. Its count includes its share of the bonds, so a formally empty shell has one too.", "Energies are from the Fermi level, and states are counted down to −12 eV, or −17 for Mo 4d. A shell may have gaps between its marks, so its centre is a mean and needn't be a level. Weight in a distant band can pull a mark far out, and the centre too.", "Densities of states are of both spins, and are converged to about 5%, except beside narrow peaks and in dips. Those at the Fermi level are averaged over about 0.1 eV, so beside a steep edge they take in its tail.", "The rest of the states lies in shells that aren't named, such as most elements' outer s, or in no orbital, as between the atoms. Most metals' empty p shells aren't projected on, so their neighbours' counts and shares take in part of that weight.", "The remaining notes are on the crystal's structure and ground state.", "r²SCAN puts the magnetic metals Cr, Fe and Co too low in energy beside many of their compounds, so one that has been made can seem unstable, most of all where that element is among its competing phases.", "r²SCAN can give a metal moments that are too large, or that the real one lacks, and can choose the wrong order."], "values": {"filled_shells": {"Mo 4d": {"electrons_per_atom": 5.4, "centre_eV": -2.41, "lower_mark_eV": -4.8, "upper_mark_eV": -0.5}, "Fe 3d": {"electrons_per_atom": 6.7, "centre_eV": -2.86, "lower_mark_eV": -4.9, "upper_mark_eV": -0.9}, "Co 3d": {"electrons_per_atom": 7.7, "centre_eV": -2.82, "lower_mark_eV": -4.7, "upper_mark_eV": -1.1}}, "states_at_the_fermi_level_per_eV_per_atom": 0.91, "mean_states_per_eV_per_atom_in_ranges_from_the_fermi_level": {"−1.5 to 0 eV": 1.05, "−0.3 to 0 eV": 0.87, "0 to 0.3 eV": 1.02, "0 to 1.5 eV": 0.86}, "shares_at_the_fermi_level_percent": {"Fe 3d": 40, "Mo 4d": 40, "Co 3d": 14, "the rest": 7}, "states_at_the_fermi_level_per_eV_per_atom_of_its_element": {"Mo 4d": 1.08, "Fe 3d": 0.72, "Co 3d": 0.76}}, "structure": {"cell": {"a": 4.795, "c": 7.734}, "sites": [["Mo", "4f", "1/3", "2/3", 0.0592], ["Fe", "6h", 0.8308, 0.6616, 0.25], ["Co", "2a", 0, 0, 0]], "relaxed_in": "r²SCAN", "starting_structure": "a calculated one from the Alexandria database"}, "ground_state": {"method": "r²SCAN", "program": "our DFT code", "energy_above_hull_meV_per_atom": 198, "magnetic_order": "ferromagnetic"}, "notes_on_the_results": {"notes": ["Within 1.5 eV of the Fermi level the density of states, per eV and atom and averaged over about 0.1 eV, is highest (1.49) at −1.40 eV. Within 1.5 eV of the Fermi level it is lowest (0.47) at +1.00 eV."]}, "run_times": {"this_property": ["Our DFT code, r²SCAN single point with density of states (12 atoms, 405 k-points, 2,304-point k-mesh for the density of states, spin-polarised): 66 s on 16 vCPUs (Intel Xeon)."]}}